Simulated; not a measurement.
{"formula": "Na2NiCoF6", "space_group": "P2_1/c", "property": "refractive index and optical absorption", "method": {"name": "r²SCAN+U by independent particles, moved to HSE06's gap, without excitons, local fields, phonons or spin–orbit coupling", "program": "dft", "known_error": "We have no test on magnets, and in our tests on 54 other crystals with direct gaps over 1.2 eV, it missed the refractive index measured below the gap by 3% on average."}, "notes": ["In a magnet one shift for all transitions is crude, and those within an ion's own shell, which colour many such crystals, are missing.", "The onsets share the error of HSE06's gap. In our tests on 44 magnetic insulators of 3d metals, HSE06 missed the measured gap, mostly an edge of absorption, by 0.7 eV on average, and was usually too wide.", "The remaining notes are on the crystal's structure and ground state.", "In our tests on five chlorides and bromides, the gap in r²SCAN with a U was up to 1.5 eV too narrow. We have tested no fluoride, whose gap may be several eV too narrow.", "r²SCAN+U can choose the wrong magnetic order, or give one to a crystal that really has none."], "structure": {"cell": {"a": 5.364, "b": 5.567, "c": 9.412, "beta": 125.06}, "sites": [["Na", "4e", 0.2653, 0.0608, 0.7472], ["Ni", "2a", 0, 0, 0], ["Co", "2d", 0.5, 0, 0.5], ["F", "4e", 0.1381, 0.0378, 0.2477], ["F", "4e", 0.2478, 0.7002, 0.0559], ["F", "4e", 0.3606, 0.1977, 0.0584]], "relaxed_in": "r²SCAN+U (U = 2.4 eV on Ni and 2.3 eV on Co)", "starting_structure": "a calculated one from the Alexandria database"}, "values": {"refractive_index_at_long_wavelengths": 1.47, "electronic_permittivity": 2.17, "refractive_index_at_589_nm": 1.48, "birefringence_at_long_wavelengths": 0.001, "birefringence_at_589_nm": 0.001, "abbe_number": 69, "onset_of_direct_absorption_at_1_per_μm_eV": 6.37, "onset_above_band_gap_eV": 1.26, "onset_of_direct_absorption_at_10_per_μm_eV": 6.57, "direct_absorption_at_589_nm_per_μm": 0, "efficiency_of_an_ideal_solar_cell_0.5_μm_thick_by_direct_absorption_percent": 0.0}, "ground_state": {"method": "r²SCAN+U", "program": "dft", "energy_above_hull_meV_per_atom": 3, "magnetic_order": "ferrimagnetic"}, "notes_on_the_results": {"notes": ["Every transition is moved up by 1.26 eV, which makes the least direct gap 5.15 eV, as in HSE06. The band gap in HSE06 is 5.11 eV, and without phonons nothing is absorbed between the two.", "The transition across r²SCAN+U's least direct gap, at Γ, is forbidden or nearly so: its Kane energy 2|p|²/m is under 0.01 eV. No transition at that point up to 3.0 eV higher has a mean Kane energy of 1 eV.", "Direct absorption that is under 1 per μm, but can still matter in a thick piece, begins at the least direct gap of 5.15 eV.", "The polarisations' onsets lie close together: their spread, from where one reaches 1 per μm to where all do, is 0.03 eV.", "Up to 12 eV, the mean ε₂, smoothed by 0.1 eV, has 6 peaks, of which the lowest in energy and the most prominent are 1.0 at 6.7 eV, 1.0 at 8.0 eV, 1.3 at 9.4 eV and 1.4 at 11.3 eV."]}, "run_times": {"this_property": ["HSE06 single point with band energies (20 atoms, 24 k-points, bands at 5 k-points, spin-polarised): 93 s on 16 vCPUs (Intel Xeon).", "r²SCAN+U single point with independent-particle optics (20 atoms, 180 k-points, 90-point k-mesh for the optics, 170 bands, k·p interpolation between the k-points, spin-polarised): 97 s on 16 vCPUs (Intel Xeon).", "r²SCAN+U single point with independent-particle optics (20 atoms, 180 k-points, 1 k-point for the optics, 53 empty bands, spin-polarised): 3.5 min on 16 vCPUs (Intel Xeon).", "Together these used 1.8 vCPU-hours."]}}